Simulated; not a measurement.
{"formula": "HfVFe", "space_group": "Imma", "property": "magnetocrystalline anisotropy and orbital moments", "method": {"name": "r²SCAN with spin–orbit coupling, in the projected form, by second variation, summed by tetrahedra, without the spins' canting", "program": "dft", "known_error": "On 20 ferromagnetic metals in our tests, given their measured structures and orders, it had the measured easy direction for 16 and the anisotropy constant within a factor of two for 10, but another order can reverse its sign. r²SCAN has no unique form for spins that can tilt. On 60 random magnets with small cells, in the DFT code but with smearing, older PAW data and coarser k-meshes, the spin–orbit part in its multicollinear form, which we trust less, differed from the projected form's by a median of 21%, and had the other sign for 6."}, "notes": ["In the calculated order, spins are opposed in all of the Fe–V pairs at 2.52 Å and in none of the Fe–Fe pairs at 2.53 Å. The real crystal's pattern can be another.", "With so heavy an element, second variation can be a third off a self-consistent result.", "The anisotropy is for 0 K, and includes the dipolar energy. We haven't tested the orbital moments against measurements.", "The remaining notes are on the crystal's structure and ground state.", "r²SCAN can give a metal moments that are too large, or that the real one lacks, and can choose the wrong order."], "caution": "The crystal's structure or ground state is in some doubt; see the notes after the results.", "values": {"anisotropy_constant_MJ_per_m3": 3.38, "anisotropy_energy_meV_per_magnetic_atom": 0.48, "easy_axis": "a", "hard_axis": "b", "direction_is_clear_of_the_k_point_error": true, "spin_magnetisation_T": 0.13, "orbital_moments_μB": {"spins along a": {"Hf": -0.001, "V": -0.057, "Fe": 0.038}, "spins along c": {"Hf": -0.012, "V": -0.04, "Fe": 0.046}}}, "structure": {"cell": {"a": 5.144, "b": 5.055, "c": 7.055}, "sites": [["Hf", "4e", 0, 0.25, 0.6273], ["V", "4c", 0.25, 0.25, 0.25], ["Fe", "4a", 0, 0, 0]], "relaxed_in": "r²SCAN", "starting_structure": "a calculated one from the Alexandria database"}, "ground_state": {"method": "r²SCAN", "program": "dft", "energy_above_hull_meV_per_atom": 0, "magnetic_order": "ferrimagnetic", "kind_of_order_is_decided_in_this_method": false}, "notes_on_the_results": {"notes": ["Spin–orbit coupling is added to the collinear state by second variation. In r²SCAN the spin moments within atomic spheres are Hf −0.17, V −0.95, Fe 2.07 μB. The magnetic atoms are taken to be those of V and Fe.", "The easiest direction is a. Spins along c cost 0.48 meV per magnetic atom more, and along b, the hardest, 0.79. The barrier between the first two is K = 3.38 MJ/m³, to within about 0.06 from the k-points and how they are summed.", "In meV per magnetic atom, the energy along c less that along a is made of +0.46 from spin–orbit coupling in second variation with smearing, +0.01 from removing the smearing and +0.01 from the dipolar fields between the atoms (without a sample's shape). Half the change in each element's spin–orbit energy is Hf +0.44, V −0.05, Fe +0.05. That splits what two elements cause together equally between them, and would add up to the first part if second order were exact.", "Orbital moments are means over a site's atoms, projected on orthogonalised (Löwdin) atomic orbitals, in second variation, and positive where parallel to the atom's spin.", "The anisotropy field 2|K|/M would be 66.4 T and the hardness 16.11, but no field, magnetic hardness or energy product is given as a value where μ₀M is under 0.2 T.", "The dipolar part is summed over the spin density of the run without spin–orbit coupling. It leaves out each atom's field on itself, taking an atom to be all the points that lie nearest to it.", "In its projected form, r²SCAN sees the spin density only along the direction that is being tested, so a tilt of the spins away from that direction has no exchange field. Symmetry lets the spins cant when they lie along some of these directions. The projected form leaves out the energy of that canting, which can exceed the whole anisotropy, and reverse its sign.", "The finest k-mesh has 3,456 points. The directions' energies are summed on it by tetrahedra, which have no smearing but converge more slowly with the k-mesh. The density, the spin and orbital moments and the elements' shares have a Gaussian smearing of 0.1 eV. The PAW data and the cutoff, of 561 eV, are the defaults of the DFT code.", "The remaining notes are on the crystal's structure and ground state.", "The magnetic order is undecided, since the lowest states are too close to rank with confidence."]}, "run_times": {"this_property": ["r²SCAN single point (6 atoms, 432 k-points, spin-polarised): 30 s on 4 vCPUs (Intel Xeon).", "NumPy and SciPy, dipolar sum over the spin density: 4 s on 4 vCPUs (Intel Xeon).", "r²SCAN single point with force-theorem magnetic anisotropy, continued from the converged state (6 atoms, 432 k-points, 3,456-point k-mesh for the non-self-consistent bands, spin-polarised): 4.3 min on 4 vCPUs (Intel Xeon).", "Together these used 19 vCPU-minutes."]}}